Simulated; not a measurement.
{"formula": "Ga4AsP3", "space_group": "P-43m", "property": "point defect", "of": {"defect": "interstitial P"}, "method": {"name": "r²SCAN supercell at one k-point, searched from several starting structures in PBEsol, corrected for its size, and set against HSE06's band edges", "program": "VASP 6.6.1, with our DFT code for the band edges and the permittivity, and pydefect 0.10.1 for the correction", "known_error": "This sort of defect wasn't checked systematically, but donors' levels deeper than 0.1 eV were 0.4 eV from measured ones on average, and anion vacancies' 0.6 eV; formation energies were 0.5 eV off for Schottky and Frenkel pairs, nearly all in halides, and a like calculation of neutral oxygen vacancies was 0.8 eV off."}, "notes": ["The remaining notes are on the crystal's structure and ground state.", "The gap in r²SCAN is typically 20 to 30% too narrow, by our tests."], "caution": "Some of these results are doubtful; see the notes after them.", "values": {"host_band_gap_eV": 1.94, "stable_charges": [1, 0, -1], "transition_levels": [{"charges": "+1/0", "above_valence_band_eV": 0.62, "below_conduction_band_eV": 1.32}, {"charges": "0/-1", "above_valence_band_eV": 1.03, "below_conduction_band_eV": 0.92}], "formation_energy_with_fermi_level_at_valence_band_top_eV": {"+3": 3.61, "+2": 3.33, "+1": 2.96, "0": 3.59, "-1": 4.61}, "formation_energy_with_fermi_level_in_mid_gap_eV": 3.59, "growth_for_these_energies": {"favours_the_defect": "most", "chemical_potentials_from_elements_at_0_K_eV": {"P": -0.14}, "in_equilibrium_with": ["the phases into which the crystal would decompose, in its place", "elemental As", "solid GaP from the Materials Project"]}, "opposite_growth": {"chemical_potentials_from_elements_at_0_K_eV": {"P": -1.05}, "in_equilibrium_with": ["the phases into which the crystal would decompose, in its place", "elemental Ga", "solid GaAs from the Materials Project"], "adds_to_formation_energy_eV": 0.91}, "unpaired_electrons": {"+1": 0, "0": 1, "-1": 0}, "capture_of_a_carrier": {"charge_before": -1, "captures": "hole", "zero_phonon_line_eV": 1.03, "relaxation_energy_eV": 0.28, "mean_phonon_energy_meV": 24, "huang_rhys_factor": 11.4, "classical_barrier_to_nonradiative_capture_eV": 0.5, "emission_peak_if_radiative_eV": 0.75, "emission_width_at_300_K_eV": 0.29}}, "structure": {"cell": {"a": 5.505}, "sites": [["Ga", "4e", 0.2542, 0.2542, 0.2542], ["As", "1a", 0, 0, 0], ["P", "3c", 0, 0.5, 0.5]], "relaxed_in": "r²SCAN", "starting_structure": "an ordered model of a disordered alloy, made by putting other elements into a structure from the Materials Project or the Crystallography Open Database and relaxing it with the learned potential PET-OMat"}, "ground_state": {"method": "r²SCAN", "program": "our DFT code", "energy_above_hull_meV_per_atom": 6, "magnetic_order": "none"}, "notes_on_the_results": {"notes": ["Charges from +3 to −3 were calculated, in a supercell of 48 atoms whose images lie 9.5 Å apart. There, at one mean-value k-point, away from Γ, VASP relaxed 25 defect structures with PBEsol, and then, with r²SCAN, the best at each charge that the defect held. A relaxation stops, often at its first step in the second functional, once it is predicted to gain under 4 meV more in the first or 8 meV in the second, and that gain is counted. One that runs out of steps may have up to 50 meV left. The size correction (after Kumagai and Oba) uses a static permittivity of 11.8.", "Aligned by the mean electrostatic potential, HSE06's valence-band top lies 0.23 eV below r²SCAN's, and its conduction-band bottom 0.14 eV above r²SCAN's, whose gap is 1.58 eV with the supercell's settings. Unless it is said below, a deep level stays put while those edges move, so its depth changes by that edge's shift.", "At a charge of −1, it has 1 P at 2.07 Å and 2 Ga at 2.24 Å, and one P atom has moved 1.1 Å away from it. At a charge of 0, with one unpaired electron and 55% of the atoms' spin on one P, it has 1 P at 2.06 Å and 2 Ga at 2.30 Å, and one P atom has moved 0.9 Å away from it. At a charge of +1, it has 1 P at 2.16 Å, 1 Ga at 2.21 Å and 1 As at 2.35 Å, and one Ga atom has moved 0.9 Å away from it.", "At a charge of +3 it or the atoms near it can rearrange, but the best such structure that was found misses being stable by 0.65 eV where it comes nearest: it has 3 P at 2.34 Å and 1 As at 2.41 Å.", "These energies put the crystal 6 meV per atom above its competing phases of other formulas, which is within the functional's error, so it is taken as level with them, which narrows the chemical potentials' range or fixes them. From its element at 0 K, whatever else that would form, it costs 0.14 eV less.", "At a charge of −1 the defect can capture a hole from the valence-band top, which frees 1.03 eV. The atoms then move, by 3.2 amu^½ Å in mass-weighted distance, and give 0.28 eV to phonons, so the emission peaks at 0.75 eV. Of that relaxation, 0.03 eV is the correction for the cell's size, mostly for the ions' polarisation beyond it. The motion and its forces are only those within the cell. By the forces that set off that motion, the phonons' mean energy is 24 meV, and so the Huang–Rhys factor is 11. That makes the band 0.19 eV wide at half its height in the cold, and 0.29 eV at 300 K. The two states' parabolas cross 0.50 eV up, which is the classical barrier to capture without light. Any error in HSE06's gap passes into these energies. Stiff modes rule the phonons' mean energy, so the Huang–Rhys factor is a lower bound. In our tests in GaN, this method's emission peaks were 0.15 to 0.9 eV too low.", "With the Fermi level at the valence-band top, the formation energy is 8.84 eV at a charge of −2 and 11.21 eV at −3. By these runs those charges are never stable, and in a larger cell the defect may not keep them.", "The size correction reaches 1.8 eV, so the energy at a charge of +3 is less sure. Each charge's spin was chosen in PBEsol, at a k-point that splits degenerate levels, so a higher one may be the true one. Only its likeliest places were calculated, so a lower one may have been missed. Only the nearest neighbours are listed, so longer bonds may be left out."]}, "run_times": {"this_property": ["Our DFT code, r²SCAN single point (8 atoms, 54 k-points): 8 s on 4 vCPUs (AMD EPYC).", "Our DFT code, HSE06 single point with band energies (8 atoms, 54 k-points, bands at 1 k-point): 14 s on 16 vCPUs (AMD EPYC).", "Our DFT code, r²SCAN single point with band energies (8 atoms, 108 k-points, bands at 4 k-points): 9 s on 4 vCPUs (AMD EPYC).", "Our DFT code, r²SCAN DFPT Γ-point phonons, permittivity and Born charges with their ground state (8 atoms, 5×5×5 k-mesh, 7×7×7 k-mesh for the density and further k-points of its own for the field's response): 32 s on 16 vCPUs (AMD EPYC).", "pydefect, finite-size charge corrections, 30 runs: 2 to 3 s each on 4 vCPUs, summing to 65 s.", "Its runs, timed or not, include those on the perfect crystal, and any on an element, but not those behind its hull of competing phases."]}}